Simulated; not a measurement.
{"film": "amorphous silicon oxycarbide with 9% C and no H", "gas": "CO₂", "method": "Plane-wave PAW DFT in VASP 6.6.1, at Γ, in fixed periodic cells with one neutral molecule or atom of the gas. The learned potential PET-MAD-S 1.6, with D3, proposed the sites and paths, and chose the optimiser's steps. Any structure here was then relaxed on r²SCAN+rVV10's own forces, with a cutoff of 400 eV and VASP's standard PAW datasets for most non-metals. Those settings also gave the vibrations, and leave multiple bonds such as N₂'s about 1% too long. Energies are single points at those structures, with more accurate datasets and a cutoff of 600 eV, in r²SCAN+rVV10, rev-vdW-DF2, PBE0-D3(BJ) and r²SCAN. The last lacks long-range dispersion, and any of them may prefer another site or path than the first's. Spin is assumed to be absent. Energies have no zero-point or thermal term, unless they say so.", "cells": "The film is modelled by 5 periodic cells, with no surface, which were chosen from 12 for a low energy and a wide gap. Each was built from chosen groups, with no dangling bond, by Wooten, Winer and Weaire's bond switching on our own rough springs, at a chosen 2.3 g/cm³, so its chemistry is assumed, and a deposited film has more defects. The learned potential PET-MAD-S 1.6 then relaxed each, with or without a brief anneal, and kept whichever of 50 or more local disturbances lowered it, and r²SCAN+rVV10 relaxed it to zero stress. This case tried 5 of them, with their atoms relaxed again in VASP.", "check_against_measurements": "This case has no verdict of its own. r²SCAN+rVV10's medians, with zero-point energy, were compared with measurements by marks that were set beforehand. For He, Ne, H₂, O₂, Ar and N₂ in plain, melt-quenched amorphous SiO₂ they're 0.07 eV from silica glass's heats of solution on average, and five bind too strongly. That passes the mark of 0.1 eV, but is 64% of their mean size, so it shows little more than that they're small. SiO₂ of ordinary density that was built by bond switching does the same.", "known_errors": "These are in r²SCAN+rVV10, with percentages of the values' mean size. A case's cells scatter by 0.12 eV (33%) on average, as a standard deviation, so a median of five is itself rough. In cells of 22 films, nearly all of light elements, eight k-points, relaxing at the final settings, or single points in a second code (our DFT code) each moved the value by at most 0.006 eV (under 2%) on average, as did eight copies of the cell with one molecule, in the learned potential. A harder search from another seed found a site more than 0.05 eV lower in 1 of 30 cells, by 0.38 eV (57% of that one).", "film_alone": {"atoms_in_a_cell": {"Si": 42, "C": 10, "O": 64}, "density_g_per_cm3": 2.39, "median_gap_at_Γ_eV": {"r²SCAN+rVV10": 5.06, "rev-vdW-DF2": 4.44, "PBE0-D3(BJ)": 6.71, "r²SCAN": 5.12}}, "definitions": "A cell's energy of solution is that of moving one molecule or atom from the vacuum to the lowest site found in that cell, and is negative where it binds. The gas has to stay whole, with no new covalent bond, though it may bind to a metal's ion, and H₂O, NH₃, HF and H₂ to any cation. The potential relaxed it from dozens of starts in each cell, and r²SCAN+rVV10 from the lowest few of those. A real film also has rare sites that cells so small lack, which could hold the first of a gas more tightly. The gas's vibrations are harmonic, with the film held. One whose force constant is negative or under 0.05 eV/Å² is listed as soft, and is raised to that wherever it's used. The film's strain energy is that of its atoms as they stand, with the gas taken away, minus the relaxed film's. Two of the film's atoms count as bonded up to 0.33 Å beyond their covalent radii's sum, but not a metal to a metal, Si or Ge, nor two cations that only share an edge. A bond is listed as broken or made only if their distance also changes by more than 0.5 Å.", "cells_with_a_value": 5, "doubts": ["Some of these results are doubtful; see the notes after them."], "free_gas_in_r²SCAN+rVV10": {"bonds_Å": [1.168, 1.168], "wavenumbers_per_cm": [650, 650, 1350, 2420]}, "median_energy_of_solution_eV": {"r²SCAN+rVV10": -0.52, "rev-vdW-DF2": -0.46, "PBE0-D3(BJ)": -0.47, "r²SCAN": -0.23}, "methods_with_dispersion_agree": {"on_the_sign": true, "spread_eV": 0.06, "as_a_percent_of_r²SCAN+rVV10's": 12}, "r²SCAN+rVV10's_median_with_the_gas's_zero-point_energy_eV": -0.5, "by_cell": {"cell 1": {"energy_above_the_free_gas_eV": {"r²SCAN+rVV10": -0.55, "rev-vdW-DF2": -0.49, "PBE0-D3(BJ)": -0.5, "r²SCAN": -0.25}, "r²SCAN+rVV10": {"zero-point_energy_above_the_free_gas's_eV": 0.02, "gas's_wavenumbers_per_cm": ["soft", 60, 60, 80, 100, 640, 640, 1350, 2410], "gas's_bonds_Å": [1.167, 1.171], "nearest_contacts_Å": "C···O 2.90, O···O 3.16, O···O 3.19, O···O 3.25, O···O 3.31, O···O 3.32", "gas's_Bader_charge": -0.01, "from_its_centre_to_the_untouched_film's_nearest_atom_Å": 2.9, "film's_largest_move_Å": "O 0.02", "film's_strain_energy_eV": 0.01, "film's_bonds_changed": "none", "gas's_atoms_from_its_centre_Å": "C 0.00 0.00 0.00; O -1.10 -0.36 0.15; O 1.10 0.36 -0.15", "film's_atoms_within_4_Å_of_that_centre": "O -0.25 1.44 2.50; O -1.66 1.01 -2.64; O -1.71 2.75 -0.58; O 0.46 -3.09 -1.11; Si -2.55 1.97 -1.73; O 2.01 -2.89 1.03; O 2.26 0.40 2.98; Si -1.75 1.19 3.23; Si 1.21 1.60 3.36"}}, "cell 2": {"energy_above_the_free_gas_eV": {"r²SCAN+rVV10": -0.45, "rev-vdW-DF2": -0.35, "PBE0-D3(BJ)": -0.38, "r²SCAN": -0.15}, "r²SCAN+rVV10": {"zero-point_energy_above_the_free_gas's_eV": 0.02, "gas's_wavenumbers_per_cm": [40, 70, 80, 90, 120, 640, 640, 1350, 2410], "gas's_bonds_Å": [1.167, 1.171], "nearest_contacts_Å": "O···O 2.96, C···O 2.97, C···O 2.98, O···O 3.09, O···O 3.12, O···O 3.18", "gas's_Bader_charge": -0.02, "from_its_centre_to_the_untouched_film's_nearest_atom_Å": 2.97, "film's_largest_move_Å": "O 0.05", "film's_strain_energy_eV": 0.01, "film's_bonds_changed": "none", "gas's_atoms_from_its_centre_Å": "C 0.00 0.00 0.00; O -1.01 -0.16 0.57; O 1.01 0.16 -0.57", "film's_atoms_within_4_Å_of_that_centre": "O -0.75 -2.05 -2.01; O -1.09 1.94 -1.99; O 1.91 1.50 1.90; O -0.01 3.12 0.79; O -0.19 -3.28 0.34; O -2.44 -0.27 -2.37; Si 1.59 2.89 1.11; Si -0.19 -3.35 -1.27; Si -2.58 1.29 -2.14; O -3.37 1.40 -0.72; Si -2.30 -1.83 -2.41; O 2.39 3.01 -0.30"}}, "cell 3": {"energy_above_the_free_gas_eV": {"r²SCAN+rVV10": -0.52, "rev-vdW-DF2": -0.42, "PBE0-D3(BJ)": -0.46, "r²SCAN": -0.23}, "r²SCAN+rVV10": {"zero-point_energy_above_the_free_gas's_eV": 0.02, "gas's_wavenumbers_per_cm": [50, 70, 80, 110, 130, 630, 640, 1350, 2410], "gas's_bonds_Å": [1.167, 1.17], "nearest_contacts_Å": "C···O 2.86, C···O 2.87, O···Si 2.94, O···O 2.98, O···O 3.04, O···O 3.11", "gas's_Bader_charge": -0.01, "from_its_centre_to_the_untouched_film's_nearest_atom_Å": 2.86, "film's_largest_move_Å": "O 0.02", "film's_strain_energy_eV": 0.01, "film's_bonds_changed": "none", "gas's_atoms_from_its_centre_Å": "C 0.00 0.00 0.00; O 0.48 1.05 0.18; O -0.48 -1.05 -0.18", "film's_atoms_within_4_Å_of_that_centre": "O -1.91 0.17 2.12; O 1.35 0.29 -2.52; O -0.73 1.63 -2.48; Si 0.90 1.89 -2.61; Si -2.74 -1.21 2.10; O -1.67 -2.39 2.41; O 0.96 -2.96 2.23; O -1.80 -1.72 -2.91; O -3.53 -1.29 0.72; O 1.50 3.15 -1.77"}}, "cell 4": {"energy_above_the_free_gas_eV": {"r²SCAN+rVV10": -0.53, "rev-vdW-DF2": -0.47, "PBE0-D3(BJ)": -0.49, "r²SCAN": -0.24}, "r²SCAN+rVV10": {"zero-point_energy_above_the_free_gas's_eV": 0.02, "gas's_wavenumbers_per_cm": ["soft", 40, 60, 80, 120, 640, 640, 1350, 2410], "gas's_bonds_Å": [1.166, 1.172], "nearest_contacts_Å": "C···O 2.93, O···O 3.06, O···O 3.20, C···O 3.21, O···O 3.22, O···O 3.23", "gas's_Bader_charge": -0.02, "from_its_centre_to_the_untouched_film's_nearest_atom_Å": 2.91, "film's_largest_move_Å": "O 0.02", "film's_strain_energy_eV": 0.01, "film's_bonds_changed": "none", "gas's_atoms_from_its_centre_Å": "C 0.00 0.00 0.00; O 1.02 -0.41 0.40; O -1.02 0.41 -0.40", "film's_atoms_within_4_Å_of_that_centre": "O -0.89 -2.64 0.91; O 0.86 -1.55 -2.68; O 3.06 1.08 -1.33; O 0.93 -3.38 -0.95; O 0.50 1.14 3.49; Si 0.15 -3.79 0.37; Si 1.81 -2.71 -2.08; O 3.07 -1.86 -1.64; Si -1.30 -2.82 2.49"}}, "cell 5": {"energy_above_the_free_gas_eV": {"r²SCAN+rVV10": -0.52, "rev-vdW-DF2": -0.46, "PBE0-D3(BJ)": -0.47, "r²SCAN": -0.23}, "r²SCAN+rVV10": {"zero-point_energy_above_the_free_gas's_eV": 0.02, "gas's_wavenumbers_per_cm": [50, 60, 70, 100, 110, 640, 640, 1350, 2410], "gas's_bonds_Å": [1.164, 1.174], "nearest_contacts_Å": "C···O 2.88, C···O 2.91, O···O 3.13, O···Si 3.19, O···O 3.19, O···O 3.21", "gas's_Bader_charge": -0.01, "from_its_centre_to_the_untouched_film's_nearest_atom_Å": 2.9, "film's_largest_move_Å": "O 0.20", "film's_strain_energy_eV": 0.01, "film's_bonds_changed": "none", "gas's_atoms_from_its_centre_Å": "C 0.00 0.01 0.00; O -0.12 0.34 -1.11; O 0.12 -0.34 1.11", "film's_atoms_within_4_Å_of_that_centre": "O -2.61 0.91 0.83; O 1.91 2.07 0.73; Si -2.63 0.62 2.43; Si 2.09 2.10 2.35; O -2.63 -2.69 0.54; O -1.47 1.32 3.25; O -0.41 -2.18 -3.08; O -2.64 -0.97 2.60; O -2.20 2.78 -1.70; O -3.57 0.51 -1.57"}}}, "notes_on_the_results": {"doubts": ["The gas broke up or bonded to the film in 41 of the learned potential's 772 relaxations to a site. Those runs are left out. Many starts force it into tight places, so that share isn't a likelihood. Such a reaction could hold it more tightly, or carry it through in another form."]}, "run_times": ["r²SCAN+rVV10 relaxation and vibrations of the free gas, in VASP (3 atoms): 608 s on 16 vCPUs (Intel Xeon).", "single points in r²SCAN+rVV10, then rev-vdW-DF2, then r²SCAN, then PBE0-D3(BJ), in VASP, 16 runs (3 to 119 atoms): 222 to 1,800 s each on 16 vCPUs (AMD EPYC, Intel Xeon).", "r²SCAN+rVV10 relaxation of the film alone, in VASP, 6 runs (116 atoms): 166 to 425 s each on 16 vCPUs (AMD EPYC, Intel Xeon).", "the search for sites and paths with the learned potential PET-MAD-S 1.6, 5 runs (119 atoms): 2,197 to 6,291 s each on 16 vCPUs (AMD EPYC).", "r²SCAN+rVV10 relaxation of the gas at a site, in VASP, 20 runs (119 atoms): 236 to 1,613 s each on 16 vCPUs (AMD EPYC, Intel Xeon).", "r²SCAN+rVV10 search for the saddle at a top, in VASP, 18 runs (119 atoms): 412 to 1,759 s each on 16 vCPUs (AMD EPYC, Intel Xeon).", "r²SCAN+rVV10 relaxations from both sides of the highest top, in VASP, 5 runs (119 atoms): 964 to 2,405 s each on 16 vCPUs (AMD EPYC).", "single points in r²SCAN+rVV10, in VASP, 10 runs (116 atoms): 252 to 382 s each on 16 vCPUs (AMD EPYC).", "r²SCAN+rVV10 vibrations of the gas in the held film, in VASP, 10 runs (119 atoms): 903 to 4,792 s each on 16 vCPUs (AMD EPYC, Intel Xeon)."]}